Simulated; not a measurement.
{"formula": "CaYAgTe2S", "space_group": "Cmcm", "property": "band gap", "method": {"name": "HSE06, without phonons or spin–orbit coupling, but for the values that name the coupling", "program": "dft", "known_error": "In our tests on 80 compounds of Cu or Ag, HSE06 missed the measured gap by 0.35 eV on average, and was usually too narrow."}, "notes": ["The change that spin–orbit coupling makes to the gap is from HSE06 made self-consistent with it.", "Coordinates of k are in the reciprocal axes of the conventional cell."], "structure": {"cell": {"a": 4.258, "b": 14.173, "c": 10.429}, "sites": [["Ag", "4c", 0, 0.4839, 0.25], ["Ca", "4c", 0, 0.7264, 0.25], ["Y", "4a", 0, 0, 0], ["Te", "8f", 0, 0.3492, 0.0592], ["S", "4c", 0, 0.0843, 0.25]], "relaxed_in": "r²SCAN+rVV10", "starting_structure": "a calculated one from the Open Quantum Materials Database"}, "values": {"band_gap_eV": 1.48, "gap_type": "indirect", "valence_top_at": "Γ", "conduction_bottom_at": "zone-boundary point k = (0, 1, 0)", "least_direct_gap_eV": 1.83, "least_direct_gap_at": "Γ", "band_gap_with_spin_orbit_eV": 1.28, "least_direct_gap_with_spin_orbit_eV": 1.62}, "ground_state": {"method": "r²SCAN+rVV10", "program": "dft", "energy_above_hull_meV_per_atom": 92, "band_gap_eV": 1.11, "band_gap_with_spin_orbit_eV": 0.94, "magnetic_order": "none"}, "run_times": {"this_property": ["HSE06 single point with band energies (12 atoms, 81 k-points, bands at 5 k-points): 58 s on 16 vCPUs (Intel Xeon).", "HSE06 single point (12 atoms, 12 k-points): 13 s on 16 vCPUs (Intel Xeon).", "HSE06+SOC single point (12 atoms, 12 k-points): 81 s on 16 vCPUs (Intel Xeon).", "Together these used 41 vCPU-minutes."]}}